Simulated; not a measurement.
{"formula": "Li2O2", "space_group": "Immm", "property": "Seebeck coefficient against doping and temperature", "of": {"carriers": "electrons"}, "method": {"name": "Boltzmann equation at a constant relaxation time, on HSE06's bands with spin–orbit coupling, as our own script fitted them to its levels and r²SCAN's", "program": "The DFT code and BoltzTraP2 26.3.1", "known_error": "In our only tests with gaps over 1 eV in r²SCAN, on three oxides and TiCoSb, whose gaps reach 2.2 eV, it fell short of all 14 measured coefficients, typically by a third."}, "notes": ["BoltzTraP2 interpolated the bands from 645 k-points that symmetry leaves distinct, and misses further points near the edges by about 1 meV.", "Each mass is that of one parabolic band with as many electrons and the same conductivity or Seebeck coefficient.", "While one sign of carrier conducts, the coefficient depends on how the relaxation time changes with energy, and not on its length. The second set of values has scattering in proportion to the density of states, which in doped crystals missed measurements by more, nearly always falling short, and sometimes had the wrong sign.", "Doping only moves the Fermi level in the static crystal's bands, which is crude at 10²¹ per cm³. Phonon drag and polarons are left out, and whether the crystal can be so doped or so heated isn't calculated.", "The remaining notes are on the crystal's structure and ground state.", "The gap in r²SCAN is typically 20 to 30% too narrow, by our tests."], "caution": "Some of these results are doubtful; see the notes after them.", "structure": {"cell": {"a": 3.053, "b": 4.148, "c": 5.325}, "sites": [["Li", "4i", 0, 0, 0.2821], ["O", "4g", 0, 0.3184, 0]], "relaxed_in": "r²SCAN", "starting_structure": "a guess, made by putting other elements into another crystal's structure, and relaxing or resizing it with learned potentials"}, "values": {"net_doping_per_cm3": [1e+18, 1e+19, 1e+20, 1e+21], "seebeck_coefficient_microvolt_per_K": {"300 K": [-583, -386, -200, -72], "600 K": [-685, -487, -293, -123], "900 K": [-740, -541, -345, -160]}, "seebeck_coefficient_with_scattering_by_density_of_states_microvolt_per_K": {"300 K": [-521, -325, -145, -46], "600 K": [-622, -425, -234, -91], "900 K": [-685, -487, -293, -127]}, "seebeck_coefficient_by_axis_microvolt_per_K": {"a": {"300 K": [-578, -381, -195, -67], "600 K": [-676, -479, -284, -114], "900 K": [-727, -529, -332, -147]}, "b": {"300 K": [-585, -388, -202, -74], "600 K": [-689, -491, -297, -127], "900 K": [-744, -546, -349, -164]}, "c": {"300 K": [-558, -361, -171, -17], "600 K": [-628, -430, -234, -49], "900 K": [-666, -467, -270, -77]}}, "conductivity_over_relaxation_time_1e18_per_ohm_m_s": {"300 K": [0.04, 0.4, 3.9, 37], "600 K": [0.038, 0.38, 3.8, 36], "900 K": [0.037, 0.37, 3.7, 36]}, "conductivity_over_relaxation_time_by_axis_1e18_per_ohm_m_s": {"a": {"300 K": [0.016, 0.16, 1.6, 14], "600 K": [0.015, 0.15, 1.5, 13], "900 K": [0.014, 0.14, 1.4, 13]}, "b": {"300 K": [0.096, 0.96, 9.6, 94], "600 K": [0.095, 0.95, 9.5, 93], "900 K": [0.094, 0.94, 9.3, 92]}, "c": {"300 K": [0.0069, 0.068, 0.64, 3.1], "600 K": [0.0048, 0.048, 0.45, 2.6], "900 K": [0.0034, 0.034, 0.32, 2.1]}}, "fermi_level_above_the_conduction_band_bottom_eV": {"300 K": [-0.11, -0.05, 0.02, 0.16], "600 K": [-0.28, -0.16, -0.03, 0.15], "900 K": [-0.47, -0.29, -0.1, 0.12]}, "conductivity_mass_in_electron_masses": {"300 K": [0.71, 0.71, 0.72, 0.76], "600 K": [0.74, 0.74, 0.74, 0.77], "900 K": [0.76, 0.76, 0.77, 0.79]}, "seebeck_mass_in_electron_masses": {"300 K": [2.0, 2.0, 2.1, 2.5], "600 K": [2.2, 2.2, 2.2, 2.3], "900 K": [2.2, 2.2, 2.2, 2.2]}, "highest_power_factor_over_relaxation_time_1e10_W_per_m_K2_s": {"300 K": 20, "600 K": 56, "900 K": 92}, "doping_at_that_power_factor_per_cm3": {"300 K": 7e+20, "600 K": 8e+20, "900 K": 1e+21}, "seebeck_coefficient_at_that_power_factor_microvolt_per_K": {"300 K": -89, "600 K": -136, "900 K": -160}, "with_a_coefficient_of_at_least_100_microvolt_per_K": {"highest_power_factor_over_relaxation_time_1e10_W_per_m_K2_s": {"300 K": 20}, "doping_at_that_power_factor_per_cm3": {"300 K": 5e+20}, "seebeck_coefficient_at_that_power_factor_microvolt_per_K": {"300 K": -101}}, "gap_of_these_bands_eV": 4.08}, "ground_state": {"method": "r²SCAN", "program": "dft", "energy_above_hull_meV_per_atom": 51, "magnetic_order": "none"}, "notes_on_the_results": {"notes": ["The bands are r²SCAN's, corrected by a fit to HSE06's own levels at 87 k-points. Near the edges the fit misses a point that is left out of it by about 1 meV, on average.", "The bands have a gap of 4.08 eV, against a gap of 2.50 eV in r²SCAN with spin–orbit coupling.", "Within 0.3 eV of their bottom, the conduction bands have minima at a point near k = (0, 0.51, 0.01) (2 valleys). Here k is in the reciprocal axes of the conventional cell. Valleys with a barrier of under 15 meV between them count as one.", "The values without an axis are for grains of all orientations side by side. It can conduct under 5% as well along c as it does at best, so the coefficient there is of little use.", "The highest power factor is sought among the dopings of 10¹⁷ to 10²¹ per cm³ that give the coefficient the carriers' own sign, and leave the Fermi level within 0.5 eV of the gap. At 900 K it is still rising at one of those limits. At 300 K its coefficient is under 100 μV/K in size, so the carriers' own conduction of heat would leave a poor thermoelectric.", "The remaining notes are on the crystal's structure and ground state.", "The crystal lies 51 meV per atom above another structure of this formula, one from the Materials Project in space group P6_3/mmc."]}, "run_times": {"this_property": ["r²SCAN+SOC single point with band energies, 4 runs (4 atoms, 288 k-points): from 8 s (bands at 39 k-points) to 14 s (bands at 188 k-points) on 4 vCPUs (Intel Xeon), summing to 41 s.", "r²SCAN+SOC single point with band energies, 2 runs (4 atoms, 288 k-points): 6 s (bands at 286 k-points) and 10 s (bands at 261 k-points) on 16 vCPUs (Intel Xeon).", "Gaussian-process model of a hybrid's correction to the bands, 3 runs: 1 s each on 4 vCPUs (AMD EPYC), summing to 3 s.", "HSE06+SOC single point with band energies, 2 runs (4 atoms, 180 k-points, light settings): 11 s (bands at 28 k-points) and 11 s (bands at 20 k-points) on 16 vCPUs (Intel Xeon).", "BoltzTraP2, band interpolation and Boltzmann transport (4 atoms, 3 bands, 645 irreducible k-points): 15 s on 4 vCPUs (AMD EPYC).", "BoltzTraP2, band interpolation and search for valleys (4 atoms, 3 bands, 645 irreducible k-points): 12 s on 4 vCPUs (AMD EPYC).", "Together these used 15 vCPU-minutes."]}}